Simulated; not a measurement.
{"formula": "Cd2Zn2Te3Se", "space_group": "C2", "property": "Seebeck coefficient against doping and temperature", "of": {"carriers": "electrons"}, "method": {"name": "Boltzmann equation at a constant relaxation time, on r²SCAN's bands with spin–orbit coupling and without rVV10", "program": "The DFT code and BoltzTraP2 26.3.1"}, "notes": ["BoltzTraP2 interpolated the bands from 176 k-points that symmetry leaves distinct, and misses further points near the edges by about 1 meV.", "Each mass is that of one parabolic band with as many electrons and the same conductivity or Seebeck coefficient.", "The values without an axis are for grains of all orientations side by side. In so low a symmetry the axes are the conductivity's principal ones, which are found anew at each doping and temperature.", "While one sign of carrier conducts, the coefficient depends on how the relaxation time changes with energy, and not on its length. The second set of values has scattering in proportion to the density of states, which in doped crystals missed measurements by more, nearly always falling short, and sometimes had the wrong sign.", "Doping only moves the Fermi level in the static crystal's bands, which is crude at 10²¹ per cm³. Phonon drag and polarons are left out, and whether the crystal can be so doped or so heated isn't calculated.", "The remaining notes are on the crystal's structure and ground state.", "The gap in r²SCAN+rVV10 is typically 20 to 30% too narrow, by our tests.", "With spin–orbit coupling a gap in r²SCAN+rVV10 is usually too narrow, so it needn't be nearer the real one than the gap without."], "caution": "Some of these results are doubtful; see the notes after them.", "structure": {"cell": {"a": 13.68, "b": 6.223, "c": 6.215, "beta": 116.54}, "sites": [["Cd", "4c", 0.1208, 0, 0.8609], ["Zn", "4c", 0.12, 0.4766, 0.3829], ["Te", "2a", 0, 0.711, 0], ["Te", "4c", 0.2501, 0.2364, 0.2751], ["Se", "2b", 0, 0.2624, 0.5]], "relaxed_in": "r²SCAN+rVV10", "starting_structure": "a calculated one from the Open Quantum Materials Database"}, "values": {"net_doping_per_cm3": [1e+18, 1e+19, 1e+20, 1e+21], "seebeck_coefficient_microvolt_per_K": {"300 K": [-209, -70, null, null], "600 K": [-299, -129, null, null], "900 K": [-357, -176, -71, null]}, "seebeck_coefficient_with_scattering_by_density_of_states_microvolt_per_K": {"300 K": [-159, -35, null, null], "600 K": [-240, -76, null, null], "900 K": [-291, -113, -2, null]}, "seebeck_coefficient_by_axis_microvolt_per_K": {"best conducting": {"300 K": [-209, -69, null, null], "600 K": [-298, -128, null, null], "900 K": [-356, -175, -72, null]}, "second": {"300 K": [-209, -70, null, null], "600 K": [-299, -129, null, null], "900 K": [-357, -176, -72, null]}, "third": {"300 K": [-209, -70, null, null], "600 K": [-299, -129, null, null], "900 K": [-358, -177, -70, null]}}, "conductivity_over_relaxation_time_1e18_per_ohm_m_s": {"300 K": [0.25, 2.2, null, null], "600 K": [0.23, 2.0, null, null], "900 K": [0.21, 1.9, 13, null]}, "conductivity_over_relaxation_time_by_axis_1e18_per_ohm_m_s": {"best conducting": {"300 K": [0.26, 2.2, null, null], "600 K": [0.23, 2.1, null, null], "900 K": [0.21, 1.9, 13, null]}, "second": {"300 K": [0.25, 2.2, null, null], "600 K": [0.23, 2.0, null, null], "900 K": [0.21, 1.9, 13, null]}, "third": {"300 K": [0.25, 2.1, null, null], "600 K": [0.22, 2.0, null, null], "900 K": [0.2, 1.9, 13, null]}}, "undoped_seebeck_coefficient_microvolt_per_K": {"600 K": -664, "900 K": -436}, "undoped_seebeck_coefficient_with_scattering_by_density_of_states_microvolt_per_K": {"600 K": -960, "900 K": -641}, "undoped_seebeck_coefficient_by_axis_microvolt_per_K": {"best conducting": {"600 K": -592, "900 K": -401}, "second": {"600 K": -674, "900 K": -439}, "third": {"600 K": -735, "900 K": -470}}, "undoped_conductivity_over_relaxation_time_1e18_per_ohm_m_s": {"600 K": 4.5e-05, "900 K": 0.0035}, "undoped_conductivity_over_relaxation_time_by_axis_1e18_per_ohm_m_s": {"best conducting": {"600 K": 4.8e-05, "900 K": 0.0036}, "second": {"600 K": 4.5e-05, "900 K": 0.0035}, "third": {"600 K": 4.2e-05, "900 K": 0.0033}}, "undoped_carriers_of_each_sign_per_cm3": {"600 K": 160000000000000.0, "900 K": 1.4e+16}, "fermi_level_above_the_conduction_band_bottom_eV": {"300 K": [0.01, 0.15, null, null], "600 K": [-0.04, 0.12, null, null], "900 K": [-0.12, 0.09, 0.48, null]}, "conductivity_mass_in_electron_masses": {"300 K": [0.11, 0.13, null, null], "600 K": [0.12, 0.14, null, null], "900 K": [0.14, 0.15, 0.22, null]}, "seebeck_mass_in_electron_masses": {"300 K": [0.1, 0.11, null, null], "600 K": [0.11, 0.11, null, null], "900 K": [0.12, 0.12, 0.18, null]}, "highest_power_factor_over_relaxation_time_1e10_W_per_m_K2_s": {"300 K": 1.2, "600 K": 3.4, "900 K": 6.5}, "doping_at_that_power_factor_per_cm3": {"300 K": 3e+18, "600 K": 9e+18, "900 K": 1e+20}, "seebeck_coefficient_at_that_power_factor_microvolt_per_K": {"300 K": -138, "600 K": -136, "900 K": -71}, "with_a_coefficient_of_at_least_100_microvolt_per_K": {"highest_power_factor_over_relaxation_time_1e10_W_per_m_K2_s": {"900 K": 6.2}, "doping_at_that_power_factor_per_cm3": {"900 K": 2e+19}, "seebeck_coefficient_at_that_power_factor_microvolt_per_K": {"900 K": -130}}, "gap_of_these_bands_eV": 1.14}, "ground_state": {"method": "r²SCAN+rVV10", "program": "dft", "energy_above_hull_meV_per_atom": 23, "magnetic_order": "none"}, "notes_on_the_results": {"notes": ["The bands have a gap of 1.14 eV, against a gap of 1.35 eV without spin–orbit coupling.", "Within 0.3 eV of their bottom, the conduction bands have minima at Γ (one valley).", "The undoped values hang on the gap, and the coefficient above all on the assumption that electrons and holes have the same relaxation time. At 600 and 900 K they hold only for a perfect crystal, since a real one's defects can outnumber so few carriers. At 600 K the coefficient can be tens of μV/K off, since the sums count no state over 18 kT from the Fermi level. At 300 K the gap is too wide for the sums to give them.", "A null Seebeck coefficient at one doping is where the Fermi level would lie over 0.5 eV beyond the gap, which wasn't calculated.", "The highest power factor is sought among the dopings of 10¹⁷ to 10²¹ per cm³ that give the coefficient the carriers' own sign, and leave the Fermi level within 0.5 eV of the gap. At 900 K it is still rising at one of those limits. At 900 K its coefficient is under 100 μV/K in size, so the carriers' own conduction of heat would leave a poor thermoelectric."], "on_the_method": {"known_error": "In our only tests with gaps over 1 eV in r²SCAN, on three oxides and TiCoSb, whose gaps reach 2.2 eV, it fell short of all 14 measured coefficients, typically by a third."}}, "run_times": {"this_property": ["r²SCAN single point, 2 runs (8 atoms): 9 s (36 k-points) and 18 s (180 k-points) on 4 vCPUs.", "r²SCAN single point with band energies (8 atoms, 36 k-points, bands at 93 k-points): 13 s on 16 vCPUs (AMD EPYC).", "r²SCAN single point with band energies (8 atoms, 36 k-points, bands at 5 k-points): 16 s on 4 vCPUs (Intel Xeon Platinum 8488C).", "r²SCAN+SOC single point with band energies, 4 runs (8 atoms, 36 k-points): from 16 s (bands at 5 k-points) to 51 s (bands at 93 k-points) on 16 vCPUs (AMD EPYC), summing to 2.2 min.", "BoltzTraP2, band interpolation and Boltzmann transport (8 atoms, 12 bands, 176 irreducible k-points): 21 s on 4 vCPUs (AMD EPYC).", "BoltzTraP2, band interpolation and search for valleys (8 atoms, 12 bands, 176 irreducible k-points): 15 s on 4 vCPUs (AMD EPYC).", "Together these used 44 vCPU-minutes."]}}